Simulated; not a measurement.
{"formula": "Ba2Ni5Ge4", "space_group": "C2/m", "property": "relaxed structure and formation energy", "method": {"name": "r²SCAN", "program": "dft", "known_error": "On alloys and other crystals with few anions or none in our tests, it missed measured formation enthalpies by 0.05 eV per atom and volumes by 1.5% on average. Its competing phases and elements may have used one too. Put on one zero, their energies agreed within 0.13 meV per atom in nine of ten, but about one magnetic run in fifty ended in another state."}, "notes": ["A learned potential took the relaxation's first steps, and DFT finished it. No distortion of lower symmetry was looked for, except any that an order of spins or orbitals brings, so the crystal may be unstable against one.", "The hull is built from a list of measured and predicted phases of these elements, in the same method. Most of those were relaxed by a learned potential and then loosely by DFT, which in a few left the potential's cell as it was.", "In our tests the cohesive energies of 22 transition metals missed by 0.4 eV per atom on average, and a compound carries its elements' errors in proportion.", "The states at the Fermi level are averaged over about 0.1 eV.", "A label such as Ni1 counts that element's sites, in the structure's order.", "The formation energy is relative to bcc Ba, ferromagnetic fcc Ni and diamond Ge."], "values": {"formation_energy_eV_per_atom": -0.473, "energy_above_hull_meV_per_atom": 2, "cohesive_energy_eV_per_atom": 4.37, "band_gap_eV": 0.0, "states_at_fermi_level_per_eV_per_atom": 0.6, "unenhanced_sommerfeld_coefficient_mJ_per_K2_per_mol_of_atoms": 1.41, "density_g_per_cm3": 6.78, "volume_Å3_per_atom": 19.13, "magnetic_order": "none", "dimensions_of_bonding": 3, "is_polar": false, "nearest_neighbours_Å": {"Ni–Ge": 2.28, "Ni–Ni": 2.47, "Ba–Ge": 3.37}, "neighbours": {"Ba": "7 Ge (2 at 3.37, 1 at 3.42 and 4 at 3.51 Å), 8 Ni at 3.43 to 3.84 Å and 3 Ba (1 at 3.89 and 2 at 4.02 Å) [1 more Ge at 4.12 Å]", "Ni1": "6 Ni (2 at 2.47 and 4 at 2.62 Å) and 6 Ge (4 at 2.58 and 2 at 2.72 Å)", "Ni2": "4 Ge (1 at 2.30, 1 at 2.37 and 2 at 2.42 Å), 5 Ni (1 at 2.47, 2 at 2.78 and 2 at 2.96 Å) and 3 Ba (2 at 3.43 and 1 at 3.62 Å)", "Ni3": "4 Ge (2 at 2.28 and 2 at 2.33 Å), 2 Ni at 2.62 Å and 4 Ba (1 at 3.65, 2 at 3.75 and 1 at 3.80 Å) [3 more Ni at 2.96 to 3.35 Å]", "Ge1": "4 Ni (2 at 2.28, 1 at 2.37 and 1 at 2.72 Å) and 5 Ba (1 at 3.42 and 4 at 3.51 Å)", "Ge2": "7 Ni at 2.30 to 2.58 Å, 1 Ge at 3.23 Å and 2 Ba at 3.37 Å"}, "lowest_mixture_of_other_formulas": [{"formula": "BaNi2Ge2", "space_group": "Cmcm", "share_of_atoms": 0.682, "formation_energy_eV_per_atom": -0.522, "structure_is_by_analogy": true}, {"formula": "Ni3Ge", "space_group": "Pm-3m", "share_of_atoms": 0.182, "formation_energy_eV_per_atom": -0.244, "structure_is_from": "the Materials Project"}, {"formula": "BaNiGe", "space_group": "Pnma", "share_of_atoms": 0.136, "formation_energy_eV_per_atom": -0.548}], "energy_above_that_mixture_meV_per_atom": 2}, "structure": {"cell": {"a": 12.461, "b": 4.019, "c": 9.578, "beta": 118.68}, "sites": [["Ba", "4i", 0.3244, 0, 0.3568], ["Ni", "2a", 0, 0, 0], ["Ni", "4i", 0.1639, 0, 0.9255], ["Ni", "4i", 0.4651, 0, 0.8078], ["Ge", "4i", 0.0323, 0, 0.3022], ["Ge", "4i", 0.3562, 0, 0.9485]], "relaxed_in": "r²SCAN", "before_relaxation": {"source": "a calculated one from the Materials Project", "space_group": "C2/m", "cell": {"a": 12.476, "b": 4.032, "c": 9.555, "beta": 118.42}, "sites": [["Ba", "4i", 0.3243, 0, 0.3576], ["Ni", "2a", 0, 0, 0], ["Ni", "4i", 0.1638, 0, 0.9255], ["Ni", "4i", 0.4661, 0, 0.8086], ["Ge", "4i", 0.0318, 0, 0.3006], ["Ge", "4i", 0.3562, 0, 0.9486]]}}, "notes_on_the_results": {"notes": ["Learned potentials relaxed some other structures of this formula and put them higher, and DFT didn't calculate them, so one may still be lower. The nearest is in space group Cmce, and is estimated to lie about 50 meV per atom higher.", "The relaxed crystal is itself among the listed phases, one from the Materials Project, and the Materials Project or the COD lists a sample in its space group.", "No lower state came from starting with parallel or opposed spins."]}, "run_times": {"relaxation_and_ground_state": ["r²SCAN single point, 3 runs (11 atoms): from 12 s (48 k-points, spin-polarised) to 13 s (144 k-points, light settings) on 4 vCPUs (AMD EPYC), summing to 37 s.", "r²SCAN single point, 9 runs: from 8 s (11 atoms, 144 k-points, spin-polarised, light settings) to 31 s (22 atoms, 96 k-points, spin-polarised, light settings) on 16 vCPUs (AMD EPYC), summing to 2.5 min.", "r²SCAN relaxation, 2 runs (11 atoms): 11 s (200 k-points, 6 steps) and 19 s (432 k-points, 5 steps) on 16 vCPUs (AMD EPYC).", "r²SCAN single point with band energies (11 atoms, 240 k-points, bands at 264 k-points): 22 s on 16 vCPUs (AMD EPYC).", "Together these used 56 vCPU-minutes."]}}